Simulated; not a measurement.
{"material": "ZrO2 with Sc on 6.25% of the cation sites and compensating vacancies on 1.56% of the O sites, stress-free", "series": ["Fluorite oxides with 2 Sc on cation sites and 1 anion vacancy, in a cell of 32 formula units, stress-free: the host changes", "ZrO2 with 2 X on cation sites and 1 anion vacancy, in a cell of 32 formula units, stress-free: the element X changes", "ZrO2 with 2n Sc on cation sites and n anion vacancies, in a cell of 32 formula units, stress-free: the number n changes"], "method": "Plane-wave PAW DFT in our DFT code, with static nuclei, in a neutral periodic cell of 32 formula units, Zr30Sc2O63. Structures were searched with the learned potential PET-MAD, which also proposed the steps, and relaxed on r²SCAN+rVV10's forces at the k-point (¼, ¼, ¼). Values in r²SCAN, PBEsol and LDA are each relaxed again in that functional, on its own lattice, and HSE06's are single points on the r²SCAN+rVV10 structures. Energies, gaps and charges are taken on four k-points that include Γ, after a search for lower electronic states, which also tries spin in the main method, and in the others if the gap is narrow. A gap is between the last filled and the first empty level there, a defect's included. The smooth cutoff is centred at 570 eV, or 510 eV in HSE06. The cell's edges are free and its angles held, but for the monoclinic phase's own. The polar phase's long axis is a, its polar and spacer layers alternate along b, and its polar axis is c. Space groups are those of the pure oxides. Each phase was tested for a plateau by relaxing its atoms further, towards 0.001 eV/Å, and then its cell if they moved, and any fall of over 0.5 meV per formula unit was kept. The cations are in one fixed quasi-random arrangement. Coordinations are Hoppe's effective ones, with their weighted bond lengths. PET-MAD tried each compensating vacancy or guest anion on each site in turn, separately in each stress-free phase. The search for the tetragonal phase leans against forms in which Hf and Zr lose their eighth bond, and of two searches for a sevenfold phase, one that keeps it whole is preferred to one that half collapses. Two cells' levels are lined up by the mean electrostatic potential at their O atoms. There is no vibrational, surface or interface energy.", "known_errors": ["The checks against measurements give mean differences, for r²SCAN+rVV10 unless another method is named. Our marks were set beforehand. A value's is in brackets, and changes between compositions or stresses have to be within 50% of their size, with 80% going the right way.", "The polar phase's lattice constants, against measured ones of HfO2 with Ce, Y or Zr and of ZrO2: 0.6% off on 16 values (mark 1%). This met our marks.", "The HSE06 gap, against a film of Hf0.5Zr0.5O2: 6% too high on 1 value (mark 10%). This met our marks.", "The tetragonal phase's energy over the monoclinic's at 0 K, against the heats of that change in hot HfO2 and ZrO2: 28% too high on 2 values (mark 30%); the change is 98% off. This missed our marks.", "Whether the dopants with which one lab found a high remanent polarisation (Y, La, Sr, Ba, Nd, Sm and Er) favour polar over monoclinic HfO2, at 6.25%, more than those with a low one (Al, Ga, In, Mg, Co and Ni): 42 of 42 pairs go the right way. This met our marks. The order within either group wasn't tested.", "Which way HfO2's phases move with more Y, Sr, Ba, Mg or Ce, against experiment: 5 of 6 go the right way. This met our marks. The wrong one is Mg's.", "Other dopants weren't checked, nor the effects of vacancies or strain.", "VASP's r²SCAN+rVV10 differs by 6% on 23 energies (of 36 meV per formula unit on average).", "In undoped crystals, on 33 energies (of 47 meV per formula unit on average), the differences from the RPA are 6% for r²SCAN+rVV10, 33% for r²SCAN, 13% for PBEsol, 35% for LDA and 50% for HSE06.", "A doped cell's stress-free phases are searched twice, the second time harder. So a lower form may remain.", "Another quasi-random arrangement of the dopants changed 84 energies between phases by 24% on average, and 28 meV per formula unit at most."], "energy_over_the_polar_phase_meV_per_formula_unit": {"monoclinic (P2₁/c)": {"r²SCAN+rVV10": -35.2, "r²SCAN": -50.8, "PBEsol": -52.3, "LDA": -39.4, "HSE06": -63.8, "methods_agree_on_the_sign": "yes"}, "antipolar orthorhombic (Pbca)": {"r²SCAN+rVV10": -10.1, "r²SCAN": -6.6, "PBEsol": -7.8, "LDA": -9.6, "HSE06": -4.1, "methods_agree_on_the_sign": "yes"}, "tetragonal (P4₂/nmc)": {"r²SCAN+rVV10": 9.7, "r²SCAN": 15.8, "PBEsol": 10.0, "LDA": -8.9, "HSE06": 16.8, "methods_agree_on_the_sign": "no"}}, "lowest_of_these": {"r²SCAN+rVV10": "monoclinic", "r²SCAN": "monoclinic", "PBEsol": "monoclinic", "LDA": "monoclinic", "HSE06": "monoclinic"}, "r²SCAN+rVV10_over_the_polar_phase_in_two_other_quasi_random_arrangements_searched_once_meV_per_formula_unit": [{"monoclinic": -35.5, "antipolar": -12.2, "tetragonal": 2.9}, {"monoclinic": -35.9, "antipolar": -10.3, "tetragonal": 9.3}], "changes": {"from": "ZrO2, stress-free", "the monoclinic (P2₁/c) phase's energy over the polar phase's, in meV per formula unit": {"r²SCAN+rVV10": -1.0, "r²SCAN": -0.4, "PBEsol": 0.4, "LDA": 0.1, "HSE06": -1.1, "methods_agree_on_the_sign": "too close to tell"}, "the antipolar orthorhombic (Pbca) phase's energy over the polar phase's, in meV per formula unit": {"r²SCAN+rVV10": 3.7, "r²SCAN": 3.4, "PBEsol": 3.4, "LDA": 3.6, "HSE06": 3.3, "methods_agree_on_the_sign": "yes"}, "the tetragonal (P4₂/nmc) phase's energy over the polar phase's, in meV per formula unit": {"r²SCAN+rVV10": -17.1, "r²SCAN": -14.6, "PBEsol": -16.0, "LDA": -19.0, "HSE06": -14.9, "methods_agree_on_the_sign": "yes"}, "the polar phase's gap, in eV": {"r²SCAN+rVV10": -0.61, "r²SCAN": -0.54, "PBEsol": -0.46, "LDA": -0.53, "HSE06": -0.6, "methods_agree_on_the_sign": "yes"}, "the polar phase's last filled and first empty levels, in eV": {"HSE06": [0.04, -0.56]}}, "phases": {"polar orthorhombic (Pca2₁)": {"search": "PET-MAD relaxed 91 starts, of which 91 kept this phase, and r²SCAN+rVV10 refined 18.", "r²SCAN+rVV10": {"a_b_c_A": [5.26, 5.06, 5.094], "volume_per_cation_site_A3": 33.89, "by_element": {"Sc": {"coordination": 6.2, "bond_A": 2.139, "bader_charge_e": 2.12}, "Zr": {"coordination": 6.7, "bond_A": 2.143, "bader_charge_e": 2.69}, "O": {"coordination": 3.4, "bond_A": 2.142, "bader_charge_e": -1.35}}, "mean_anion_shifts_from_fluorite_A": {"tetragonal_along_a": 0.344, "polar_along_c": 0.271, "antipolar_along_c": 0.266}, "rms_shift_from_the_pure_phase_A": 0.08}, "r²SCAN": {"a_b_c_A": [5.276, 5.071, 5.108]}, "PBEsol": {"a_b_c_A": [5.246, 5.05, 5.081]}, "LDA": {"a_b_c_A": [5.201, 5.015, 5.041]}, "gap_eV": {"r²SCAN+rVV10": 3.79, "r²SCAN": 3.86, "PBEsol": 3.41, "LDA": 3.37, "HSE06": 4.92}, "lowest_sites_found": [{"what": "anion vacancy", "bonded_sites": ["Sc", "Zr", "Zr"], "nearest_dopant_A": 2.0}]}, "monoclinic (P2₁/c)": {"search": "PET-MAD relaxed 91 starts, of which 91 kept this phase, and r²SCAN+rVV10 refined 11.", "r²SCAN+rVV10": {"a_b_c_A": [5.302, 5.14, 5.213], "angles_deg": [90.0, 90.0, 99.3], "volume_per_cation_site_A3": 35.04, "by_element": {"Sc": {"coordination": 6.2, "bond_A": 2.129, "bader_charge_e": 2.11}, "Zr": {"coordination": 6.6, "bond_A": 2.138, "bader_charge_e": 2.68}, "O": {"coordination": 3.4, "bond_A": 2.139, "bader_charge_e": -1.34}}}, "r²SCAN": {"a_b_c_A": [5.33, 5.159, 5.212], "angles_deg": [90.0, 90.0, 99.5]}, "PBEsol": {"a_b_c_A": [5.296, 5.134, 5.198], "angles_deg": [90.0, 90.0, 99.7]}, "LDA": {"a_b_c_A": [5.245, 5.093, 5.166], "angles_deg": [90.0, 90.0, 99.6]}, "gap_eV": {"r²SCAN+rVV10": 3.83, "r²SCAN": 3.88, "PBEsol": 3.43, "LDA": 3.39, "HSE06": 4.94}, "last_filled_and_first_empty_levels'_shifts_from_the_polar_phase_eV": {"HSE06": [0.01, 0.02]}, "lowest_sites_found": [{"what": "anion vacancy", "bonded_sites": ["Sc", "Zr", "Zr"], "nearest_dopant_A": 2.0}]}, "antipolar orthorhombic (Pbca)": {"search": "PET-MAD relaxed 91 starts, of which 91 kept this phase, and r²SCAN+rVV10 refined 14.", "r²SCAN+rVV10": {"a_b_c_A": [5.251, 5.033, 5.095], "volume_per_cation_site_A3": 33.66, "by_element": {"Sc": {"coordination": 6.3, "bond_A": 2.143, "bader_charge_e": 2.11}, "Zr": {"coordination": 6.8, "bond_A": 2.146, "bader_charge_e": 2.69}, "O": {"coordination": 3.4, "bond_A": 2.144, "bader_charge_e": -1.35}}}, "r²SCAN": {"a_b_c_A": [5.26, 5.046, 5.108]}, "PBEsol": {"a_b_c_A": [5.239, 5.022, 5.082]}, "LDA": {"a_b_c_A": [5.2, 4.986, 5.041]}, "gap_eV": {"r²SCAN+rVV10": 3.84, "r²SCAN": 3.91, "PBEsol": 3.46, "LDA": 3.42, "HSE06": 4.97}, "last_filled_and_first_empty_levels'_shifts_from_the_polar_phase_eV": {"HSE06": [-0.11, -0.06]}, "lowest_sites_found": [{"what": "anion vacancy", "bonded_sites": ["Sc", "Zr", "Zr"], "nearest_dopant_A": 2.0}]}, "tetragonal (P4₂/nmc)": {"search": "PET-MAD relaxed 91 starts, of which 91 kept this phase, and r²SCAN+rVV10 refined 11.", "r²SCAN+rVV10": {"a_b_c_A": [5.175, 5.079, 5.079], "volume_per_cation_site_A3": 33.38, "by_element": {"Sc": {"coordination": 6.1, "bond_A": 2.141, "bader_charge_e": 2.12}, "Zr": {"coordination": 6.8, "bond_A": 2.158, "bader_charge_e": 2.69}, "O": {"coordination": 3.4, "bond_A": 2.157, "bader_charge_e": -1.35}}, "rms_shift_from_the_pure_phase_A": 0.09, "share_of_Hf_and_Zr_with_eight_bonds_of_those_that_vacancies_allow": 1}, "r²SCAN": {"a_b_c_A": [5.2, 5.09, 5.091]}, "PBEsol": {"a_b_c_A": [5.154, 5.066, 5.067]}, "LDA": {"a_b_c_A": [5.09, 5.028, 5.028]}, "gap_eV": {"r²SCAN+rVV10": 4.47, "r²SCAN": 4.48, "PBEsol": 3.93, "LDA": 3.87, "HSE06": 5.59}, "last_filled_and_first_empty_levels'_shifts_from_the_polar_phase_eV": {"HSE06": [-0.15, 0.52]}, "lowest_sites_found": [{"what": "anion vacancy", "bonded_sites": ["Sc", "Zr", "Zr", "Zr"], "nearest_dopant_A": 2.1}]}, "non-polar orthorhombic (Pbcn)": {"search": "PET-MAD relaxed 123 starts, of which 111 kept this phase, and r²SCAN+rVV10 refined 16.", "not_found": "In r²SCAN+rVV10 it relaxed to a structure nearer to the tetragonal phase. It ended 0.09 Å rms from the pure tetragonal phase, with 0 atoms over 0.7 Å from its sites, and 4% of the way to the antipolar phase. That end lies at +11.8 meV per formula unit from the polar phase."}}, "r²SCAN+rVV10_structure_of_the_polar_phase": {"cell_A": [[10.521, 0.0, 0.0], [0.0, 10.12, 0.0], [0.0, 0.0, 10.187]], "fractional_positions": {"Sc": "0.0156 0.0053 0.0027; 0.2237 0.5291 0.2610", "Zr": "0.0162 0.0092 0.4969; 0.9868 0.2424 0.2453; 0.9839 0.2400 0.7498; 0.0185 0.5078 0.0022; 0.0153 0.5078 0.5013; 0.9835 0.7443 0.2480; 0.9840 0.7427 0.7531; 0.2337 0.0113 0.2495; 0.2314 0.0050 0.7474; 0.2566 0.2324 0.9833; 0.2644 0.2431 0.4994; 0.2344 0.5082 0.7482; 0.2632 0.7421 0.9989; 0.2650 0.7434 0.5017; 0.5146 0.0079 0.0040; 0.5157 0.0046 0.5032; 0.5019 0.2357 0.2601; 0.4861 0.2411 0.7507; 0.5122 0.5087 0.9979; 0.5130 0.5104 0.4973; 0.4822 0.7400 0.2484; 0.4851 0.7409 0.7506; 0.7404 0.0059 0.2499; 0.7353 0.0084 0.7524; 0.7677 0.2403 0.9991; 0.7687 0.2417 0.5008; 0.7334 0.5101 0.2487; 0.7343 0.5082 0.7497; 0.7670 0.7408 0.9974; 0.7661 0.7413 0.5007", "O": "0.1382 0.1460 0.1230; 0.1179 0.1475 0.3732; 0.1334 0.1433 0.6229; 0.1165 0.1423 0.8705; 0.0874 0.4031 0.1749; 0.1821 0.4116 0.4323; 0.0664 0.4087 0.6798; 0.1840 0.4077 0.9268; 0.1284 0.6521 0.1260; 0.1136 0.6485 0.3776; 0.1348 0.6437 0.6265; 0.1156 0.6403 0.8759; 0.0664 0.9137 0.1871; 0.1862 0.9134 0.4304; 0.0665 0.9075 0.6752; 0.1818 0.9063 0.9252; 0.3830 0.1387 0.1272; 0.3701 0.1068 0.3752; 0.3852 0.1074 0.6254; 0.3654 0.1004 0.8746; 0.4252 0.3468 0.4146; 0.3174 0.3395 0.6788; 0.4266 0.3409 0.9309; 0.3788 0.6017 0.1265; 0.3650 0.6120 0.3769; 0.3843 0.6055 0.6256; 0.3652 0.6072 0.8745; 0.3199 0.8480 0.1744; 0.4342 0.8407 0.4297; 0.3184 0.8399 0.6795; 0.4348 0.8397 0.9317; 0.6399 0.1423 0.1289; 0.6215 0.1397 0.3805; 0.6358 0.1440 0.6284; 0.6129 0.1431 0.8794; 0.5570 0.4070 0.1765; 0.6771 0.4033 0.4227; 0.5659 0.4075 0.6750; 0.6799 0.4072 0.9273; 0.6310 0.6433 0.1247; 0.6147 0.6430 0.3745; 0.6335 0.6423 0.6242; 0.6164 0.6434 0.8744; 0.5638 0.9143 0.1845; 0.6850 0.9085 0.4314; 0.5664 0.9090 0.6813; 0.6804 0.9106 0.9333; 0.8860 0.1073 0.1251; 0.8687 0.1070 0.3748; 0.8849 0.1052 0.6244; 0.8633 0.1093 0.8731; 0.8198 0.3443 0.1781; 0.9325 0.3420 0.4267; 0.8176 0.3418 0.6773; 0.9344 0.3407 0.9303; 0.8830 0.6037 0.1255; 0.8638 0.6051 0.3752; 0.8844 0.6069 0.6264; 0.8656 0.6033 0.8756; 0.8144 0.8373 0.1794; 0.9327 0.8410 0.4298; 0.8151 0.8396 0.6819; 0.9305 0.8390 0.9297"}}, "run_times": ["one phase's search with PET-MAD, and its r²SCAN+rVV10 relaxations in our DFT code, 20 runs (95 atoms): 476 to 3,113 s each on 4 vCPUs (AMD EPYC).", "tighter r²SCAN+rVV10 relaxations of the phases in our DFT code, 12 runs (95 atoms): 80 to 219 s each on 8 vCPUs (Intel Xeon).", "r²SCAN+rVV10 single points in our DFT code, with a search for lower electronic states and Bader charges (95 atoms): 471 s on 16 vCPUs (AMD EPYC).", "the phases, bands and saddle relaxed again in r²SCAN, in our DFT code, with steps from PET-MAD (95 atoms): 868 s on 8 vCPUs (AMD EPYC).", "tighter r²SCAN relaxations of the phases in our DFT code (95 atoms): 429 s on 8 vCPUs (Intel Xeon).", "r²SCAN single points in our DFT code, with a search for lower electronic states (95 atoms): 239 s on 16 vCPUs (AMD EPYC).", "the phases, bands and saddle relaxed again in PBEsol, in our DFT code, with steps from PET-MAD (95 atoms): 578 s on 8 vCPUs (AMD EPYC).", "tighter PBEsol relaxations of the phases in our DFT code (95 atoms): 187 s on 8 vCPUs (Intel Xeon).", "PBEsol single points in our DFT code, with a search for lower electronic states (95 atoms): 49 s on 16 vCPUs (AMD EPYC).", "the phases, bands and saddle relaxed again in LDA, in our DFT code, with steps from PET-MAD (95 atoms): 740 s on 8 vCPUs (AMD EPYC).", "tighter LDA relaxations of the phases in our DFT code (95 atoms): 265 s on 8 vCPUs (Intel Xeon).", "LDA single points in our DFT code, with a search for lower electronic states (95 atoms): 47 s on 16 vCPUs (AMD EPYC).", "HSE06 single points in our DFT code, with a search for lower electronic states (95 atoms): 49 s on one H200.", "r²SCAN+rVV10 single points in our DFT code, with a search for lower electronic states, 2 runs (95 atoms): 117 to 124 s each on 8 vCPUs (AMD EPYC)."]}